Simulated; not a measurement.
{"formula": "Ca2FeAl2Si3O13", "space_group": "P2_1/m", "property": "band gap", "method": {"name": "HSE06, without phonons or spin–orbit coupling", "program": "dft", "known_error": "In our tests on 44 magnetic insulators of 3d metals, HSE06 missed the measured gap, mostly an edge of absorption, by 0.7 eV on average, and was usually too wide."}, "notes": ["Whether the gap is direct is judged in the zone of the magnetic cell, which is twice as large as the crystal's primitive cell and folds its bands.", "The remaining notes are on the crystal's structure and ground state.", "r²SCAN+U can choose the wrong magnetic order, or give one to a crystal that really has none."], "structure": {"cell": {"a": 8.845, "b": 5.673, "c": 10.124, "beta": 114.81}, "sites": [["Ca", "2e", 0.1091, 0.25, 0.3615], ["Ca", "2e", 0.6563, 0.25, 0.0729], ["Fe", "2e", 0.4299, 0.25, 0.7275], ["Al", "2a", 0, 0, 0], ["Al", "2d", 0.5, 0, 0.5], ["Si", "2e", 0.0743, 0.25, 0.7658], ["Si", "2e", 0.3648, 0.25, 0.177], ["Si", "2e", 0.7915, 0.25, 0.4472], ["O", "2e", 0.1648, 0.25, 0.0752], ["O", "2e", 0.2712, 0.25, 0.8127], ["O", "2e", 0.3922, 0.25, 0.3495], ["O", "2e", 0.5687, 0.25, 0.6237], ["O", "2e", 0.829, 0.25, 0.3081], ["O", "2e", 0.8512, 0.25, 0.9649], ["O", "2e", 0.9777, 0.25, 0.5863], ["O", "4f", 0.0068, 0.0217, 0.8218], ["O", "4f", 0.3059, 0.5093, 0.5416], ["O", "4f", 0.455, 0.0215, 0.1411]], "relaxed_in": "r²SCAN+U (U = 2.5 eV on Fe)", "starting_structure": "a calculated one from the Materials Project"}, "values": {"band_gap_eV": 1.9, "gap_type": "indirect, but nearly direct", "least_direct_gap_eV": 1.93, "sizes_of_the_largest_moments_within_atomic_spheres_μB": {"Fe": 4.0, "O": 0.71}}, "ground_state": {"method": "r²SCAN+U", "program": "dft", "energy_above_hull_meV_per_atom": 58, "band_gap_eV": 0.61, "magnetic_order": "antiferromagnetic"}, "run_times": {"this_property": ["HSE06 single point with band energies (84 atoms, 6 k-points, bands at 6 k-points, spin-polarised): 1.9 min on 32 vCPUs (AMD EPYC)."]}}